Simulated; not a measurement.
{"property": "capture of carriers at a defect's level", "host": "Hf₀.₅Zr₀.₅O₂ in hafnia's polar orthorhombic form, with Hf and Zr in alternate (001) planes", "formula": "HfZrO4", "space_group": "Pc", "defect": "Al on a site of Hf next to Ga on a site of Hf", "symbol": "Al_Hf–Ga_Hf", "level": "(0/-1)", "series": ["Capture at the levels of Al_Hf–Ga_Hf in Hf₀.₅Zr₀.₅O₂ in hafnia's polar orthorhombic form, with Hf and Zr in alternate (001) planes", "Capture at the (0/-1) level of Al_Hf in Hf₀.₅Zr₀.₅O₂ in hafnia's polar orthorhombic form, with Hf and Zr in alternate (001) planes, alone and with a neighbouring defect", "Capture at the (0/-1) level of Ga_Hf in Hf₀.₅Zr₀.₅O₂ in hafnia's polar orthorhombic form, with Hf and Zr in alternate (001) planes, alone and with a neighbouring defect"], "method": "Every value is calculated by DFT, and not measured, in our plane-wave PAW DFT code. Each is under its method's name: the screened hybrid HSE06; DD-r²SCAN, which is r²SCAN with a share of 1/ε∞ = 0.205 of unscreened exact exchange; the middle-range hybrid HISS; or plain r²SCAN, whose gap is too narrow. The cell has 144 sites, on r²SCAN's lattice, with one mean-value k-point and smooth cutoffs centred on 510 eV (HSE06 and HISS) and 540 eV (DD-r²SCAN and r²SCAN). Each charge's start came from a search of many sites, shapes and spins in r²SCAN and HSE06, on an earlier build. HSE06 relaxed those starts. To find two states that a downhill path joins, one charge's structure is then given the other charge and relaxed. Each method relaxed both states at those spins, and followed each along the line through the minima, with closed shells kept unpolarised. Lower electronic states were searched for at both minima's structures, and not at the other points. The points take a looser SCF tolerance than the default, which moved a test's energy by under 0.2 meV. Where the carrier leaves its orbital on the defect, the difference of the two curves is extended as a straight line. Levels have Kumagai and Oba's correction (Phys. Rev. B 89, 195205), and count from that method's own band edges. The ions beyond the cell are added, as a second vibration that a point charge displaces, to the relaxation energies, Huang–Rhys factors, light, barriers and cross-sections. Cross-sections follow Alkauskas, Yan and Van de Walle (Phys. Rev. B 90, 075202), on each method's anharmonic curves. All take HSE06's electron–phonon coupling with the bands within 26 meV of the edge, uncorrected for the cell's charge, and a point charge's Sommerfeld factor at HSE06's harmonic mean mass. That analysis is by our own code. There is no spin–orbit coupling, dispersion term, vibrational entropy or narrowing of the gap by vibrations.", "lab_check": {"result": "This kind missed most of the marks that were set before it was compared with measurements. Only its levels passed. The figures are HSE06's, mostly for Si, Ge and GaN, and no gate oxide or silicon nitride was checked.", "levels": "Passed in HSE06 and DD-r²SCAN, and missed in the other two. 55 of 57 were found, and missed by 0.13 eV on average (10% of the gap), and by up to 0.67. DD-r²SCAN's missed by 0.13, HISS's by 0.18 and r²SCAN's by 0.28. Differences within a host missed by 0.14 eV, which is 90% of their mean size, though those over 0.2 eV had the right sign in 93% of pairs. The only three in oxides (Ga₂O₃ and ZnO) were all about 0.4 eV too shallow (34 to 71% of their depth). HSE06's gaps of GaN and AlN are 8% too narrow, and the other hybrids' 5 to 16% too wide. Oxides' gaps may be further off.", "relaxation_energies": "Missed. 20 were too large by 0.17 eV on average (53% of the measured mean), as an offset and not a factor, and the other hybrids' were larger still. In GaN about 0.07 eV of that comes from how the measured ones are defined. Changes within a host were good to 28%, and those over 0.1 eV had the right sign in 96% of pairs. Ten phonon energies were 37% too low, largely as they leave out the ions beyond the cell.", "light": "Missed. All 16 energies were too low, by 0.45 eV on average (17%; DD-r²SCAN's missed by 12% and HISS's by 11%) and by up to 1.3 in ZnO, though changes over 0.2 eV within a host all had the right sign. Ten widths in GaN were within 11% on average, but their order was unreliable.", "cross_sections": "Missed badly. 30 of 44 got a value. The 16 that release under three times their relaxation energy were off by a median factor of 10, and by up to 10⁵. The other 14 were off by a median factor of about 6,000, and by up to 10¹⁰ or more, nearly all too low, as were all 7 at attractive centres.", "barriers": "Missed. The cross-sections' own had a value for only 11, which missed by 0.02 eV on average, or as much as their size. Of the 16 classical barriers on the curves, 8 were under 0.1 eV, and the rest were 0.12 to 2.3 eV. So a high barrier or a small cross-section here doesn't show that the real capture is slow."}, "known_error": "A random sample, of 69 levels of 25 defects, was repeated in HSE06 in a cell about twice as large, at one k-point. In gaps over 2 eV the levels moved by 0.3% of the gap on average, the relaxation energies by 1.5% of their mean and the barriers by 5% of theirs. In narrower gaps those were 1.3%, 7% and 27%, the last mostly in a few cases. Cross-sections typically moved under twofold, but at worst by over 10⁵ (in Ge). By the later, fuller set of those repeats, about one in nine distances between the minima, and one in seven Huang–Rhys factors, moved by 10% or more. Searching 26 crossings in all coordinates changed their barriers by about 20% of their mean, and lowered 5 by over 0.1 eV. In a small cell, VASP's HSE06 repeated 172 sums of the two relaxation energies to 0.3% of their mean in the wider gaps, and to 0.5% in the narrower. In one more it ended in another electronic state, and was 55% higher. A barrier that rests on an extended curve is rough. Searching 61 defects again, with three times the random moves, found a lower state at 7 of their 183 stable charges (4%).", "definitions": "Q is the mass-weighted distance along the straight line from the higher charge's minimum (x = 0) to the lower's (x = 1). A charge's relaxation energy is its energy at the other's structure above its own minimum. Its phonon energy is from the cell's curvature along Q about that minimum, and its Huang–Rhys factor counts the phonons in its relaxation. A barrier on the curves is the least classical energy at which the two states meet, with the carrier at its band's edge. Tunnelling or a crossing off the line can make a real activation energy far lower, and a repulsive centre's field adds to it. Marcus's is (released − λ)²/4λ, for the mean relaxation energy λ, where the two are within twofold. A capture is inverted if it releases more than the final charge's relaxation energy. Light's energies are vertical ones, between the level and that band's edge. They're given where they lie in the gap and both charges keep the carrier on the defect, and don't show that it glows. A width is at half height, for a Gaussian. It takes one vibration along the line for all those in the cell, and so is narrower than they would give wherever soft and stiff ones both take part. A cross-section is for direct capture by many phonons alone, into one final structure, and is the coefficient over √(3kT/m), with the density-of-states mass. It leaves out capture through excited or hydrogen-like states, other vibrations, Auger capture and light, so a real one can be far larger. The carrier is taken to be in its band, though many oxides trap holes by themselves. A host's atom between the sites, with an empty site beside it, has sometimes just swung aside by about 1 Å, with its bonds whole. A small v is a vacancy.", "notes_with_values_in_HSE06_unless_they_name_another_method": ["In this host HSE06 traps a hole with no defect, about 0.35 eV from its band's edge. So a defect binds one only by as much as its level is deeper than that.", "Some of these results are doubtful; see the notes after them."], "band_gap_eV": {"HSE06": 5.62, "DD-r²SCAN": 6.33, "HISS": 6.49, "r²SCAN": 4.47}, "level_above_valence_band_eV": {"HSE06": 2.04, "DD-r²SCAN": 2.18, "HISS": 2.6, "r²SCAN": 1.01}, "distance_between_the_minima_u½Å": {"HSE06": 3.93, "DD-r²SCAN": 4.07, "HISS": 4.19, "r²SCAN": 3.94}, "longest_move_of_an_atom_Å": {"HSE06": 0.63, "DD-r²SCAN": 0.65, "HISS": 0.68, "r²SCAN": 0.62}, "part_of_each_relaxation_energy_from_ions_beyond_the_cell_eV": 0.29, "states": [{"charge": 0, "net_spin_μB": 0, "structure_in_HSE06": "One O lies between the sites, with 1 O at 1.46 Å, 1 Al at 1.87 Å and 1 Zr at 2.33 Å. One Ga lies on a 7-fold site of Hf, with 6 O at 1.89 to 2.45 Å. One Al lies 0.47 Å from a 7-fold site of Hf, with 6 O at 1.82 to 2.29 Å. A 3-fold site of O is empty, 1.08 Å from the O, 2.29 Å from the Ga and 2.45 Å from the Al.", "relaxation_is_a_rough_one_from_an_extended_curve_in": "r²SCAN", "relaxation_energy_eV": {"HSE06": 2.78, "DD-r²SCAN": 2.87, "HISS": 3.57, "r²SCAN": 1.83}, "phonon_energy_meV": {"HSE06": 69, "DD-r²SCAN": 68, "HISS": 74, "r²SCAN": 62}, "Huang_Rhys_factor": {"HSE06": 40.0, "DD-r²SCAN": 41.0, "HISS": 48.0, "r²SCAN": 28.0}}, {"charge": -1, "net_spin_μB": 1, "structure_in_HSE06": "One Ga lies on a 7-fold site of Hf, with 5 O at 1.89 to 2.35 Å. One Al lies 0.36 Å from a 7-fold site of Hf, with 6 O at 1.86 to 2.03 Å. Those two atoms are 4.03 Å apart.", "relaxation_is_a_rough_one_from_an_extended_curve_in": "HSE06, DD-r²SCAN, HISS and r²SCAN", "relaxation_energy_eV": {"HSE06": 4.12, "DD-r²SCAN": 4.28, "HISS": 4.65, "r²SCAN": 3.75}, "phonon_energy_meV": {"HSE06": 34, "DD-r²SCAN": 34, "HISS": 34, "r²SCAN": 33}, "Huang_Rhys_factor": {"HSE06": 120.0, "DD-r²SCAN": 120.0, "HISS": 130.0, "r²SCAN": 110.0}}], "electron_capture": {"reaction": "Al_Hf–Ga_Hf(0) + e⁻ → Al_Hf–Ga_Hf(-1)", "centre": "neutral", "energy_released_eV": {"HSE06": 3.58, "DD-r²SCAN": 4.15, "HISS": 3.89, "r²SCAN": 3.46}, "barrier_rests_on_an_extended_curve_in": "HSE06, DD-r²SCAN, HISS and r²SCAN", "barrier_on_the_curves_eV": {"HSE06": 0.02, "DD-r²SCAN": 0.0, "HISS": 0.04, "r²SCAN": 0.01}, "Marcus's_barrier_eV": {"HSE06": 0.0, "DD-r²SCAN": 0.02, "HISS": 0.0}, "no_cross_section": "No usable electron–phonon coupling was obtained."}, "hole_capture": {"reaction": "Al_Hf–Ga_Hf(-1) + h⁺ → Al_Hf–Ga_Hf(0)", "centre": "attractive", "energy_released_eV": {"HSE06": 2.04, "DD-r²SCAN": 2.18, "HISS": 2.6, "r²SCAN": 1.01}, "Marcus's_barrier_eV": {"HSE06": 0.14, "DD-r²SCAN": 0.14, "HISS": 0.14}, "no_cross_section": "No usable electron–phonon coupling was obtained."}, "agreement_between_methods": {"the_level_lies": {"in the gap's lower half": "HSE06, DD-r²SCAN, HISS and r²SCAN"}, "the_lower_barrier_on_the_curves_is": {"the electron's": "HSE06, DD-r²SCAN, HISS and r²SCAN"}, "the_electron's_capture_is": {"not inverted": "HSE06, DD-r²SCAN, HISS and r²SCAN"}, "the_hole's_capture_is": {"not inverted": "HSE06, DD-r²SCAN, HISS and r²SCAN"}, "range_of_λ_among_the_hybrids_as_percent_of_its_mean": 18}, "atoms_in_HSE06": {"orbital_that_takes_the_carrier": "By Löwdin's projections at x = 0.5 and one k-point, which can make like atoms differ, it has 48% on O1 (mostly p) and 37% on O2 (mostly p), and 2% on the half of the atoms that is furthest from the defect.", "bonds_and_near_distances_that_change_most_Å_from_0_to_-1": ["O2–O1 1.459 → 2.228", "O2–Al1 2.288 → 2.029", "O2–Zr1 2.934 → 3.144", "O3–Al1 1.820 → 1.936", "Zr1–O1 2.326 → 2.221", "O2–Hf1 2.159 → 2.055"], "columns": "atom | place at x = 0, in Å from the defect's middle | move to x = 1, in Å | moments at x = 0 and 1, in μB | Bader charges likewise", "nearest_atoms": ["Ga1 | -1.93 1.31 0.38 | 0.06 -0.01 0.02 | 0.00 0.01 | 2.01 2.02", "Al1 | 1.03 -1.58 0.60 | 0.07 0.17 -0.10 | 0.00 0.01 | 2.58 2.59", "O1 | 0.94 -0.09 -0.52 | -0.63 0.00 -0.03 | 0.00 0.69 | -0.80 -1.01", "O2 | 2.40 -0.15 -0.56 | 0.13 -0.15 0.13 | 0.00 0.23 | -0.80 -1.31", "O3 | -0.40 -2.35 1.41 | 0.03 0.03 -0.05 | 0.00 0.00 | -1.50 -1.47", "O4 | 2.16 -2.70 1.56 | 0.01 0.06 -0.04 | 0.00 0.00 | -1.48 -1.46", "O5 | -2.60 -0.23 -0.47 | 0.01 0.01 0.01 | 0.00 0.02 | -1.37 -1.36", "O6 | -3.14 2.33 1.45 | 0.01 0.00 -0.02 | 0.00 0.00 | -1.37 -1.37", "O7 | 1.42 -0.40 2.05 | -0.01 0.05 0.01 | 0.00 0.00 | -1.46 -1.45", "O8 | -1.20 0.35 1.92 | -0.03 0.02 0.07 | 0.00 0.00 | -1.35 -1.34", "O9 | -0.82 2.31 -0.89 | -0.05 0.08 0.00 | 0.00 0.00 | -1.38 -1.38", "O10 | 1.83 -2.60 -0.91 | -0.02 -0.03 -0.04 | 0.00 0.00 | -1.47 -1.46", "Zr1 | 0.59 1.34 -2.32 | -0.06 -0.04 0.06 | 0.00 0.00 | 2.74 2.75", "O11 | -0.48 2.78 1.62 | 0.00 -0.01 -0.01 | 0.00 0.00 | -1.36 -1.36", "Zr2 | 3.14 -1.38 -2.33 | -0.03 0.04 0.08 | 0.00 0.00 | 2.74 2.74", "Hf1 | 3.52 1.48 0.29 | -0.04 -0.10 -0.02 | 0.00 0.01 | 2.77 2.78"]}, "curves_in_HSE06": {"columns": "x | Q in u½Å | the cell's energy in eV above its own minimum, of Al_Hf–Ga_Hf(0) | of Al_Hf–Ga_Hf(-1). Brackets mark a point that the curve leaves out, as one charge's electrons are changing their state there or before it, and a dash one that wasn't obtained.", "points": ["-0.42 | -1.67 | 2.661 | –", "-0.34 | -1.32 | 1.450 | –", "-0.24 | -0.94 | 0.637 | –", "-0.15 | -0.60 | 0.231 | (3.849)", "0.00 | 0.00 | 0.000 | (3.562)", "0.17 | 0.66 | 0.185 | 2.491", "0.33 | 1.31 | 0.610 | 1.439", "0.50 | 1.97 | 1.136 | 0.721", "0.67 | 2.62 | 1.668 | 0.287", "0.83 | 3.28 | 2.132 | 0.065", "1.00 | 3.93 | 2.495 | 0.000", "1.24 | 4.87 | (2.868) | 0.109", "1.57 | 6.18 | (3.337) | 0.560", "1.93 | 7.57 | – | 1.421", "2.26 | 8.87 | – | 2.632"]}, "host_crystal": {"primitive_cell_Å": ["0.0000 5.0511 0.0000", "-0.0077 0.0000 5.0781", "5.2654 0.0000 -0.0080"], "supercell_matrix": [[-2, 1, -1], [1, -2, -1], [-1, -2, 1]], "nearest_image_Å": 12.5, "means_over_directions_in_r²SCAN": {"optical_permittivity": 4.88, "static_permittivity": 23.6, "mean_longitudinal_optical_phonon_meV": 83}, "masses_of_one_band_and_valley_in_HSE06": {"electron": {"density_of_states": 1.8, "harmonic_mean": 1.8}, "hole": {"density_of_states": 2.5, "harmonic_mean": 1.7}}}, "notes_on_the_results": {"notes_with_values_in_HSE06_unless_they_name_another_method": ["At the other charge's structure Al_Hf–Ga_Hf(0) has a lower electronic state than the one whose values are given: by 0.48 eV in HSE06 (net spin 0 μB), 0.72 eV in DD-r²SCAN (net spin 2 μB) and 0.96 eV in HISS (net spin 2 μB).", "Al_Hf–Ga_Hf(-1) is never the lowest charge (a negative U), by at least 0.30 eV: 0 and -2 are equal at 1.73 eV from the valence band's edge.", "In HSE06, DD-r²SCAN, HISS and r²SCAN an atom moves by over 0.6 Å, so one straight vibration describes the change only roughly."]}, "run_times": ["HSE06 relaxation and search for lower electronic states in our DFT code, 3 runs (144 atoms): 27 to 42 s each on one H100.", "HSE06 in our DFT code: both charges' relaxations, the points of both curves, and the searches for lower electronic states (144 atoms): 350 s on one H100.", "HSE06 relaxation of the perfect supercell, and band edges in the primitive cell, in our DFT code (144 atoms): 24 s on one H200.", "HSE06 electron–phonon couplings with the band edges in our DFT code (144 atoms): 94 s on one H100.", "DD-r²SCAN in our DFT code: both charges' relaxations, the points of both curves, and the searches for lower electronic states (144 atoms): 343 s on one H100.", "DD-r²SCAN relaxation of the perfect supercell, and band edges in the primitive cell, in our DFT code (144 atoms): 24 s on one H200.", "HISS in our DFT code: both charges' relaxations, the points of both curves, and the searches for lower electronic states (144 atoms): 438 s on one H100.", "HISS relaxation of the perfect supercell, and band edges in the primitive cell, in our DFT code (144 atoms): 34 s on one H200.", "r²SCAN in our DFT code: both charges' relaxations, the points of both curves, and the searches for lower electronic states (144 atoms): 1,005 s on 32 vCPUs (Intel Xeon 6975P-C).", "r²SCAN relaxation of the perfect supercell, and band edges in the primitive cell, in our DFT code (144 atoms): 17 s on 32 vCPUs (AMD EPYC)."]}